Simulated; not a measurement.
{"series": "Core levels after adsorption of the compounds MF6 on amorphous HfO₂ with 6.7 OH per nm²", "what_changes": "the central atom M", "about": "These values are gathered from the members' own records, and the series may have further members that aren't given here. A pair of members is compared in the methods that have both. The methods disagree on it if two put it in opposite orders, each by more than any stated margin, and it's otherwise too close to tell if one is within that margin. Signs are counted likewise. A percentage is null where the mean size is within the margin. Agreement between methods doesn't show that they're right.", "quantities": [{"quantity": "shift of the named atom's line from the free molecule's, in eV", "methods_and_checks": ["Plane-wave PAW DFT in VASP 6.6.1, as the difference of total energies with and without a core hole, corrected on a surface for the hole's periodic images. Each functional takes the same structure, which r²SCAN+rVV10 in our DFT code relaxed, mostly from a learned potential's proposal. Each element's binding energies are tied to one measured line, so the functionals' agreement on their size shows little, and it's their changes between members that test them. The runs have a frozen core, and on our test molecules r²SCAN's 2p shifts of Al, Si, P and S were on average 6 to 7% larger than all-electron PySCF's, by up to 0.6 eV, and some metals' were off by as large a share or more. A small shift whose initial- and final-state parts nearly cancel can be off by a larger one. A member with unlike atoms of an element gives the sort that its note names. Unless the quantity names an element, that atom can be of another element from one member to the next, as the one that binds comes first. Outside metals each face has its own zero, its vacuum level, so a change of binding energy between faces includes that of their potentials, and spectra wouldn't show it as it stands. Members can differ in their site and coverage, and their own records have the known errors."], "members": [{"member": "MoF6", "note": "3d5/2 of Mo in MoF6, bonded to 6 F, and to O of the surface; counted from free MoF6's Mo bonded to 6 F; its own record has a doubt; its sort is unchecked against measurements. Its energy was slow to settle, probably as electrons drifted into a level that the hole pulls down, so every functional's value may include some or all of that transfer. Its values, but for PBEsol's, are from a second start, which stops sooner, with less transfer of electrons, and where a transfer is real the first may be the better.", "r²SCAN": -4.38, "HSE06": -4.46, "PBEsol": -4.34}, {"member": "WF6", "note": "4f7/2 of W in WF6, bonded to 6 F, and to O of the surface; counted from free WF6's W bonded to 6 F; its own record has a doubt; its sort is unchecked against measurements. Its energy was slow to settle, probably as electrons drifted into a level that the hole pulls down, so every functional's value may include some or all of that transfer.", "r²SCAN": -3.96, "HSE06": -3.98, "PBEsol": -3.88}], "agreement": {"margin": 0.1, "all methods": {"on_each_member's_sign": {"agree": 2, "disagree": 0}, "on_each_pair's_order": {"agree": 1, "disagree": 0}}, "HSE06 against r²SCAN": {"on_each_member's_sign": {"agree": 2, "disagree": 0}, "on_each_pair's_order": {"agree": 1, "disagree": 0}, "mean_difference": -0.05, "mean_absolute_difference_as_percent_of_the_mean_size": 1.2, "mean_absolute_difference_in_changes_between_members_as_percent_of_their_mean_size": 14.3}, "PBEsol against r²SCAN": {"on_each_member's_sign": {"agree": 2, "disagree": 0}, "on_each_pair's_order": {"agree": 1, "disagree": 0}, "mean_difference": 0.06, "mean_absolute_difference_as_percent_of_the_mean_size": 1.4, "mean_absolute_difference_in_changes_between_members_as_percent_of_their_mean_size": 9.5}}}, {"quantity": "F 1s binding energy from the clean face's vacuum level, in eV", "methods_and_checks": ["Plane-wave PAW DFT in VASP 6.6.1, as the difference of total energies with and without a core hole, corrected on a surface for the hole's periodic images. Each functional takes the same structure, which r²SCAN+rVV10 in our DFT code relaxed, mostly from a learned potential's proposal. Each element's binding energies are tied to one measured line, so the functionals' agreement on their size shows little, and it's their changes between members that test them. The runs have a frozen core, and on our test molecules r²SCAN's 2p shifts of Al, Si, P and S were on average 6 to 7% larger than all-electron PySCF's, by up to 0.6 eV, and some metals' were off by as large a share or more. A small shift whose initial- and final-state parts nearly cancel can be off by a larger one. A member with unlike atoms of an element gives the sort that its note names. Unless the quantity names an element, that atom can be of another element from one member to the next, as the one that binds comes first. Outside metals each face has its own zero, its vacuum level, so a change of binding energy between faces includes that of their potentials, and spectra wouldn't show it as it stands. Members can differ in their site and coverage, and their own records have the known errors."], "members": [{"member": "MoF6", "note": "1s of F in MoF6, bonded to Mo, and to Hf of the surface; its sort is unchecked against measurements", "r²SCAN": 689.55, "HSE06": 689.57, "PBEsol": 689.48}, {"member": "WF6", "note": "1s of F in WF6, bonded to W, and to Hf of the surface; its sort is unchecked against measurements", "r²SCAN": 689.83, "HSE06": 689.84, "PBEsol": 689.75}], "agreement": {"margin": 0.1, "all methods": {"on_each_member's_sign": {"agree": 2, "disagree": 0}, "on_each_pair's_order": {"agree": 1, "disagree": 0}}, "HSE06 against r²SCAN": {"on_each_member's_sign": {"agree": 2, "disagree": 0}, "on_each_pair's_order": {"agree": 1, "disagree": 0}, "mean_difference": 0.015, "mean_absolute_difference_as_percent_of_the_mean_size": 0.0, "mean_absolute_difference_in_changes_between_members_as_percent_of_their_mean_size": 3.6}, "PBEsol against r²SCAN": {"on_each_member's_sign": {"agree": 2, "disagree": 0}, "on_each_pair's_order": {"agree": 1, "disagree": 0}, "mean_difference": -0.075, "mean_absolute_difference_as_percent_of_the_mean_size": 0.0, "mean_absolute_difference_in_changes_between_members_as_percent_of_their_mean_size": 3.6}}}, {"quantity": "shift from the substrate's own line, of a surface atom that the species has changed, in eV", "methods_and_checks": ["Plane-wave PAW DFT in VASP 6.6.1, as the difference of total energies with and without a core hole, corrected on a surface for the hole's periodic images. Each functional takes the same structure, which r²SCAN+rVV10 in our DFT code relaxed, mostly from a learned potential's proposal. Each element's binding energies are tied to one measured line, so the functionals' agreement on their size shows little, and it's their changes between members that test them. The runs have a frozen core, and on our test molecules r²SCAN's 2p shifts of Al, Si, P and S were on average 6 to 7% larger than all-electron PySCF's, by up to 0.6 eV, and some metals' were off by as large a share or more. A small shift whose initial- and final-state parts nearly cancel can be off by a larger one. A member with unlike atoms of an element gives the sort that its note names. Unless the quantity names an element, that atom can be of another element from one member to the next, as the one that binds comes first. Outside metals each face has its own zero, its vacuum level, so a change of binding energy between faces includes that of their potentials, and spectra wouldn't show it as it stands. Members can differ in their site and coverage, and their own records have the known errors."], "members": [{"member": "MoF6", "note": "4f7/2 of surface Hf bonded to 5 O, and to 2 F of the species; its sort is unchecked against measurements", "r²SCAN": 0.7, "HSE06": 0.76, "PBEsol": 0.64}, {"member": "WF6", "note": "4f7/2 of surface Hf bonded to 5 O, and to 2 F of the species; its sort is unchecked against measurements", "r²SCAN": 0.74, "HSE06": 0.8, "PBEsol": 0.68}], "agreement": {"margin": 0.1, "all methods": {"on_each_member's_sign": {"agree": 2, "disagree": 0}, "on_each_pair's_order": {"agree": 0, "disagree": 0, "too_close_to_tell": 1}}, "HSE06 against r²SCAN": {"on_each_member's_sign": {"agree": 2, "disagree": 0}, "on_each_pair's_order": {"agree": 0, "disagree": 0, "too_close_to_tell": 1}, "mean_difference": 0.06, "mean_absolute_difference_as_percent_of_the_mean_size": 8.3, "mean_absolute_difference_in_changes_between_members_as_percent_of_their_mean_size": null}, "PBEsol against r²SCAN": {"on_each_member's_sign": {"agree": 2, "disagree": 0}, "on_each_pair's_order": {"agree": 0, "disagree": 0, "too_close_to_tell": 1}, "mean_difference": -0.06, "mean_absolute_difference_as_percent_of_the_mean_size": 8.3, "mean_absolute_difference_in_changes_between_members_as_percent_of_their_mean_size": null}}}]}